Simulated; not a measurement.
{"formula": "BeSe", "space_group": "F-43m", "property": "relaxed structure and ground state", "method": {"name": "AM05", "program": "VASP 6.6.1", "in_general": "The crystal is relaxed with density functional theory in VASP, a plane-wave PAW code, using AM05, a GGA functional, with spin. DFT starts from a learned potential's guess (PET-MAD or PET-OMat) where that lies near the starting structure, and from the starting structure too where the guess goes far. A few collinear magnetic orders are tried wherever a moment survives, and the relaxation keeps the starting symmetry unless such an order lowers it. All this is at 0 K, for perfectly ordered crystals, without zero-point energy, spin–orbit coupling, a Hubbard U or long-range dispersion forces. VASP gives the energies, forces and stresses, and our own optimiser moves the atoms and the cell, with the stress corrected for the finite cutoff."}, "values": {"volume_Å3_per_atom": 17.03, "density_g_per_cm3": 4.29, "formation_energy_eV_per_atom": -0.762, "band_gap_eV": 2.55, "least_direct_gap_eV": 4.29, "magnetic_order": "none"}, "structure": {"cell": {"a": 5.145}, "sites": [["Be", "4a", 0, 0, 0], ["Se", "4c", 0.25, 0.25, 0.25]], "relaxed_in": "AM05", "starting_structure": "a calculated one from the Materials Project", "before_relaxation": {"space_group": "F-43m", "cell": {"a": 5.168}, "sites": [["Be", "4a", 0, 0, 0], ["Se", "4c", 0.25, 0.25, 0.25]]}}, "notes_on_the_results": {"notes": ["Relaxed BeSe: space group F-43m, 2 atoms in the primitive cell, 17.03 Å³ per atom, 4.29 g/cm³", "Neighbours: Be has 4 Se at 2.23 Å [BeSe₄ tetrahedron]. Se has 4 Be at 2.23 Å. The shortest Be–Be distance is 3.64 Å.", "Formation energy: −0.762 eV per atom, from hcp Be (space group P6_3/mmc) and trigonal Se (space group P3_121).", "Magnetism: no moments survive from a start with parallel spins.", "Band gap (AM05): 2.55 eV, indirect, from Γ to X. The least direct gap is 4.29 eV, at Γ."]}, "run_times": {"this_calculation": ["VASP, AM05 single point, 2 runs (2 atoms): 6 s (5×5×5 k-mesh, spin-polarised, light settings) and 8 s (8×8×8 k-mesh) on 16 vCPUs.", "The learned potential PET-OMat, finite-difference Hessian to precondition DFT's relaxation (2 atoms): 9 s on 4 vCPUs (AMD EPYC).", "VASP, AM05 relaxation (2 atoms, 5×5×5 k-mesh, 3 steps): 11 s on 16 vCPUs (AMD EPYC).", "VASP, AM05 single point with band energies (2 atoms, 7×7×7 k-mesh, bands at 79 k-points): 17 s on 16 vCPUs (AMD EPYC).", "Together these used 12 vCPU-minutes."]}}